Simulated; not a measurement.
{"material": "amorphous SiO₂/largely crystalline HfO₂ with an oxide layer of 75% Ti and 25% V", "family": "dipole layers between amorphous silica and largely crystalline hafnia", "design": {"dopant": "V", "codopant": "Ti", "share": 75}, "added_cations_1e14_per_cm2": {"Ti": 5.44, "V": 1.81}, "method": "Learned potentials made this structure. NEP89 quenched the two films, and PET-MAD relaxed them, and then, with every mass set to 25 u, melted the middle of the stack at 5000 K, held it at 3200 K for 4.5 ps, cooled it to 1400 K in 9 ps and then to 100 K, and relaxed it. r²SCAN at 500 eV (PAW, Γ point, dipole correction) then relaxed it for up to 12 steps, towards 0.12 eV/Å. Atoms tagged 0 stayed where the potentials put them, and those tagged 2 moved as one body. The undoped stacks' and crystalline oxides' values were calculated beforehand in the DFT code, with the same PAW files. A threshold shift is the vacuum step of a blank, which is the same stack with a layer of HfO₂, less this stack's.", "check_against_measurements": "This method missed its check: for six elements, differences between mean shifts were 0.32 V off, where 0.25 was allowed and predicting no change gives 0.44. That supports a large change's direction, and not its size. The other quantities are unchecked. Measured with Ti alone, in other stacks: about +0.25 V for 1 nm of its oxide (Maeng et al., Applied Physics Letters 96, 082905, 2010). No measured shift was compared for V.", "limits": "There is no silicon channel, gate metal or fixed charge, and the layer was put at the interface by hand. The potentials have no explicit long-range electrostatics. PET-MAD's energies favour large dipoles more than r²SCAN's do, so it probably exaggerates differences between layers. The slab's free faces can set its gap. The melt's height is fixed by an assumed volume for each oxide, which the added thickness mostly repeats.", "note": "This is one small glass. Its step scatters from glass to glass by 0.6 to 1.2 V, depending on the layer, so only the mean of many is a prediction. A state's shares are as the DFT code divides it among the atoms, and another division would give other shares.", "zero_of_the_shifts": "The blank only adds HfO₂ to HfO₂, which should shift nothing, yet its vacuum step lies 0.26 ± 0.05 V from that of the stack with no layer, for an unknown cause. So the zero of these shifts is unsure by about that much, and those from the blank were mostly more negative than the measured ones. This layer's mean shift is negative from the blank and positive from the stack with no layer, so the calculation doesn't show which way it moves a threshold.", "threshold_shift_of_all_cells_V": {"mean": -0.18, "standard_error": 0.066, "cells": 126, "mean_from_the_stack_with_no_layer": 0.095}, "r2SCAN": {"vacuum_step_hafnia_less_silica_eV": -0.606, "slab_gap_eV": 1.7, "highest_filled_state_shares": {"O": 0.94, "Si": 0.0, "Hf": 0.05, "V": 0.0, "Ti": 0.01}, "lowest_empty_state_shares": {"O": 0.24, "Si": 0.01, "Hf": 0.02, "V": 0.73, "Ti": 0.0}, "threshold_shift_V": -0.393, "largest_force_left_eV_per_angstrom": 0.094, "dopants": {"Ti": {"effective_coordination_number": 3.85, "oxygen_bond_angstrom": 1.822, "share_of_its_oxygens_on_Si": 0.41, "share_of_its_oxygens_on_Hf": 0.45}, "V": {"effective_coordination_number": 4.04, "oxygen_bond_angstrom": 1.736, "share_of_its_oxygens_on_Si": 0.12, "share_of_its_oxygens_on_Hf": 0.5}}, "Si_O_Si_bridges": 42, "oxygens_on_one_Si": 12, "O_O_bonds": 0}, "structure_from_the_learned_potentials": {"cell_angstrom": [10.5, 10.5, 29.0], "elements": "O O Si Si Si Si O Si O O O Si O O O O O O O O Si Si Si Si O O O O O O O Si O O O O O O Si O Si O O O Si Si Si Si O O Si Si Si O O O Si O O O O O O Si Si Si O O O O O O Hf O O O Hf O Hf O O Hf Hf O Hf O O O O Hf O Hf Hf O O O O O O O O O O O O O O O O Hf O O Hf Hf O Hf O O O O Hf Hf Hf O Hf Hf Hf Hf O O O O O O Hf O O O O Hf Hf O O Hf O O V Ti O O O O Ti O O O O O O O O Ti V O O Ti O Ti Ti", "tags": "0100001111100111010100100100001000100110110110111110111110110001001100001121112222212221222111221122212121111112122221121212122112112221121121211111111111111111111111111", "positions_angstrom": [[1.488, 1.186, 6.81], [3.934, 1.357, 9.992], [5.208, 3.607, 6.154], [2.001, 6.512, 8.374], [0.108, 1.765, 7.504], [2.524, 10.424, 6.584], [9.839, 5.906, 11.446], [7.16, 0.553, 11.965], [3.183, 3.502, 11.165], [5.553, 6.214, 15.516], [6.545, 2.014, 11.69], [10.142, 4.735, 7.804], [2.964, 9.984, 8.102], [9.58, 8.515, 10.195], [4.754, 9.405, 9.771], [7.903, 9.491, 15.586], [0.076, 7.246, 5.01], [10.232, 7.989, 15.605], [6.92, 10.474, 6.022], [5.965, 9.954, 12.136], [5.449, 0.636, 6.356], [6.545, 5.991, 6.295], [4.055, 4.834, 11.316], [3.738, 6.014, 6.018], [5.057, 3.62, 7.77], [6.524, 3.726, 9.777], [7.717, 6.801, 5.539], [5.443, 2.107, 5.677], [2.614, 6.814, 5.186], [1.752, 9.341, 5.652], [2.416, 7.191, 9.748], [5.653, 4.68, 8.833], [9.348, 0.839, 6.995], [1.266, 7.563, 7.378], [6.912, 8.223, 10.456], [9.539, 5.99, 6.983], [3.376, 6.123, 7.604], [4.28, 7.974, 11.69], [9.436, 6.409, 12.955], [9.103, 8.836, 6.125], [5.498, 8.837, 11.053], [0.228, 1.522, 9.1], [10.342, 3.314, 7.024], [10.276, 3.177, 11.264], [6.63, 3.585, 11.383], [9.23, 7.217, 5.939], [3.344, 1.925, 11.38], [4.721, 7.006, 16.638], [4.573, 5.36, 9.857], [9.266, 4.512, 9.185], [9.398, 4.463, 10.806], [4.172, 0.146, 8.981], [2.803, 7.375, 11.302], [8.042, 4.258, 11.653], [9.642, 8.094, 12.833], [1.501, 8.25, 11.777], [10.477, 8.801, 11.546], [7.96, 9.428, 8.219], [1.88, 1.307, 11.496], [7.973, 0.114, 10.605], [6.523, 4.466, 5.728], [3.907, 4.44, 5.591], [3.986, 0.092, 5.836], [8.108, 9.173, 9.816], [1.427, 7.761, 5.762], [8.323, 10.082, 6.793], [5.427, 4.429, 12.119], [3.009, 5.896, 11.957], [5.176, 6.732, 5.828], [1.083, 5.178, 8.414], [6.45, 5.825, 7.946], [5.37, 0.556, 7.975], [5.955, 4.221, 18.484], [0.081, 5.736, 13.878], [7.524, 4.232, 22.168], [0.116, 3.038, 14.3], [0.558, 1.366, 16.14], [7.974, 7.982, 18.19], [7.525, 8.013, 23.547], [0.529, 6.766, 21.965], [4.024, 4.238, 22.177], [5.775, 5.348, 22.451], [4.023, 8.016, 23.552], [0.26, 0.929, 17.961], [5.775, 0.104, 22.459], [0.524, 4.237, 22.177], [9.274, 1.467, 23.939], [7.761, 5.308, 18.39], [2.273, 1.472, 23.947], [4.024, 2.768, 23.571], [5.775, 1.469, 23.937], [0.754, 7.068, 19.866], [7.387, 1.163, 19.803], [2.347, 2.543, 19.493], [2.275, 9.164, 23.984], [2.274, 3.916, 23.99], [2.629, 7.915, 19.392], [7.684, 2.92, 19.0], [9.271, 3.912, 23.989], [0.527, 9.491, 22.167], [4.017, 1.519, 21.984], [6.787, 3.819, 16.673], [2.273, 6.722, 23.93], [0.149, 8.488, 18.655], [7.523, 1.514, 21.982], [9.405, 6.171, 20.316], [7.216, 0.225, 18.082], [0.941, 6.076, 18.016], [5.357, 8.52, 16.896], [1.079, 7.963, 17.048], [5.172, 2.652, 19.318], [4.012, 6.767, 21.966], [7.154, 5.017, 15.076], [0.526, 8.014, 23.552], [5.776, 9.16, 23.979], [2.274, 0.11, 22.464], [7.524, 9.487, 22.16], [2.557, 1.961, 15.532], [5.876, 8.033, 19.905], [4.023, 9.491, 22.167], [1.658, 4.231, 18.687], [0.524, 2.767, 23.571], [3.929, 1.159, 19.728], [9.276, 6.717, 23.919], [0.583, 1.398, 19.82], [9.274, 5.348, 22.451], [2.274, 5.354, 22.456], [4.28, 7.003, 19.89], [2.205, 5.427, 20.26], [5.778, 3.914, 23.99], [5.832, 5.414, 20.264], [2.164, 0.218, 20.374], [5.773, 6.72, 23.917], [0.526, 1.519, 21.984], [7.524, 2.765, 23.567], [10.371, 3.39, 19.205], [9.244, 0.525, 20.332], [9.273, 9.157, 23.977], [7.421, 3.328, 14.075], [7.543, 6.77, 19.748], [9.276, 0.104, 22.46], [1.772, 9.83, 16.563], [7.523, 6.761, 21.963], [8.958, 3.7, 17.648], [4.474, 3.489, 14.949], [3.177, 7.581, 16.45], [0.25, 4.449, 15.073], [3.599, 9.635, 16.631], [10.345, 10.373, 11.772], [8.958, 2.061, 16.247], [9.126, 4.881, 15.87], [10.359, 0.119, 14.762], [9.367, 9.184, 14.608], [8.021, 6.241, 13.666], [3.978, 0.295, 17.923], [8.067, 0.62, 13.303], [3.939, 10.241, 14.968], [6.024, 1.284, 15.151], [2.071, 4.872, 15.117], [5.679, 0.281, 20.406], [0.647, 3.533, 16.783], [7.133, 9.184, 17.252], [3.066, 3.652, 15.806], [3.396, 4.0, 17.445], [4.807, 6.114, 18.018], [0.237, 1.462, 10.909], [4.104, 1.569, 12.753], [4.322, 1.434, 14.541], [7.722, 1.744, 14.828]]}, "structure_after_r2SCAN": {"cell_angstrom": [10.5, 10.5, 29.0], "elements": "O O Si Si Si Si O Si O O O Si O O O O O O O O Si Si Si Si O O O O O O O Si O O O O O O Si O Si O O O Si Si Si Si O O Si Si Si O O O Si O O O O O O Si Si Si O O O O O O Hf O O O Hf O Hf O O Hf Hf O Hf O O O O Hf O Hf Hf O O O O O O O O O O O O O O O O Hf O O Hf Hf O Hf O O O O Hf Hf Hf O Hf Hf Hf Hf O O O O O O Hf O O O O Hf Hf O O Hf O O V Ti O O O O Ti O O O O O O O O Ti V O O Ti O Ti Ti", "tags": "0100001111100111010100100100001000100110110110111110111110110001001100001121112222212221222111221122212121111112122221121212122112112221121121211111111111111111111111111", "positions_angstrom": [[1.488, 1.186, 6.81], [3.945, 1.346, 10.002], [5.208, 3.607, 6.154], [2.001, 6.512, 8.374], [0.108, 1.765, 7.504], [2.524, 10.424, 6.584], [9.821, 5.905, 11.437], [7.15, 0.535, 11.964], [3.2, 3.485, 11.174], [5.545, 6.186, 15.502], [6.545, 1.996, 11.665], [10.142, 4.735, 7.804], [2.964, 9.984, 8.102], [9.566, 8.494, 10.198], [4.754, 9.394, 9.753], [7.892, 9.424, 15.584], [0.076, 7.246, 5.01], [10.258, 7.957, 15.621], [6.92, 10.474, 6.022], [5.952, 9.941, 12.126], [5.449, 0.636, 6.356], [6.545, 5.991, 6.295], [4.063, 4.822, 11.315], [3.738, 6.014, 6.018], [5.057, 3.62, 7.77], [6.534, 3.73, 9.769], [7.717, 6.801, 5.539], [5.443, 2.107, 5.677], [2.614, 6.814, 5.186], [1.752, 9.341, 5.652], [2.408, 7.19, 9.747], [5.653, 4.68, 8.833], [9.348, 0.839, 6.995], [1.266, 7.563, 7.378], [6.899, 8.205, 10.443], [9.539, 5.99, 6.983], [3.376, 6.123, 7.604], [4.265, 7.971, 11.679], [9.428, 6.391, 12.956], [9.103, 8.836, 6.125], [5.486, 8.828, 11.042], [0.224, 1.526, 9.1], [10.342, 3.314, 7.024], [10.324, 3.19, 11.249], [6.638, 3.567, 11.375], [9.23, 7.217, 5.939], [3.353, 1.908, 11.394], [4.726, 6.966, 16.642], [4.568, 5.35, 9.853], [9.264, 4.511, 9.18], [9.41, 4.453, 10.801], [4.172, 0.146, 8.981], [2.792, 7.362, 11.305], [8.063, 4.208, 11.65], [9.634, 8.075, 12.839], [1.482, 8.224, 11.779], [10.461, 8.784, 11.55], [7.96, 9.428, 8.219], [1.886, 1.286, 11.486], [7.964, 0.091, 10.606], [6.523, 4.466, 5.728], [3.907, 4.44, 5.591], [3.986, 0.092, 5.836], [8.098, 9.156, 9.815], [1.427, 7.761, 5.762], [8.323, 10.082, 6.793], [5.445, 4.426, 12.109], [3.009, 5.882, 11.944], [5.176, 6.732, 5.828], [1.083, 5.178, 8.414], [6.45, 5.825, 7.946], [5.37, 0.556, 7.975], [5.991, 4.192, 18.497], [0.079, 5.732, 13.874], [7.578, 4.196, 22.18], [0.094, 3.028, 14.287], [0.567, 1.347, 16.146], [7.996, 7.924, 18.171], [7.578, 7.977, 23.558], [0.583, 6.73, 21.977], [4.078, 4.202, 22.189], [5.829, 5.312, 22.463], [4.076, 7.98, 23.564], [0.306, 0.905, 17.962], [5.828, 0.068, 22.471], [0.578, 4.201, 22.189], [9.328, 1.431, 23.951], [7.816, 5.268, 18.406], [2.327, 1.436, 23.958], [4.078, 2.732, 23.582], [5.828, 1.433, 23.949], [0.794, 7.031, 19.879], [7.455, 1.113, 19.814], [2.375, 2.513, 19.514], [2.328, 9.128, 23.995], [2.328, 3.88, 24.002], [2.677, 7.872, 19.358], [7.696, 2.863, 18.978], [9.324, 3.876, 24.0], [0.581, 9.455, 22.179], [4.07, 1.483, 21.996], [6.797, 3.81, 16.674], [2.327, 6.686, 23.942], [0.174, 8.449, 18.68], [7.577, 1.478, 21.994], [9.448, 6.146, 20.324], [7.296, 0.175, 18.088], [0.96, 6.036, 18.019], [5.365, 8.479, 16.899], [1.105, 7.927, 17.074], [5.16, 2.657, 19.323], [4.066, 6.731, 21.978], [7.138, 4.968, 15.067], [0.58, 7.978, 23.563], [5.83, 9.124, 23.99], [2.328, 0.074, 22.476], [7.578, 9.451, 22.172], [2.564, 1.932, 15.525], [5.908, 7.987, 19.916], [4.076, 9.455, 22.179], [1.683, 4.192, 18.696], [0.578, 2.731, 23.583], [3.974, 1.136, 19.743], [9.329, 6.681, 23.931], [0.635, 1.348, 19.832], [9.328, 5.312, 22.463], [2.328, 5.318, 22.467], [4.314, 6.96, 19.902], [2.253, 5.397, 20.259], [5.831, 3.878, 24.001], [5.89, 5.381, 20.268], [2.217, 0.175, 20.374], [5.826, 6.684, 23.929], [0.58, 1.483, 21.996], [7.578, 2.729, 23.579], [10.397, 3.35, 19.199], [9.3, 0.474, 20.343], [9.327, 9.121, 23.988], [7.424, 3.28, 14.069], [7.585, 6.733, 19.756], [9.33, 0.068, 22.472], [1.798, 9.783, 16.571], [7.576, 6.725, 21.975], [8.978, 3.68, 17.66], [4.486, 3.455, 14.946], [3.183, 7.533, 16.453], [0.244, 4.431, 15.066], [3.621, 9.604, 16.641], [10.339, 10.358, 11.764], [8.97, 2.039, 16.254], [9.118, 4.844, 15.86], [10.33, 0.105, 14.782], [9.376, 9.142, 14.639], [8.014, 6.21, 13.66], [4.019, 0.283, 17.909], [8.046, 0.596, 13.305], [3.944, 10.214, 14.969], [6.037, 1.262, 15.193], [2.076, 4.836, 15.082], [5.733, 0.267, 20.406], [0.662, 3.509, 16.765], [7.144, 9.136, 17.266], [3.064, 3.626, 15.79], [3.384, 3.986, 17.424], [4.839, 6.076, 18.02], [0.241, 1.459, 10.912], [4.111, 1.551, 12.764], [4.339, 1.405, 14.562], [7.737, 1.708, 14.846]]}, "run_times": ["melt and quench of 2 cells with the learned potential PET-MAD, 64 runs (169 atoms): 1,965 to 6,290 s each on 4 vCPUs (AMD EPYC, Intel Xeon).", "r²SCAN relaxation, 128 runs (169 atoms): 113 to 1,026 s each on 16 vCPUs (AMD EPYC, Intel Xeon).", "HSE06 single point, 4 runs (169 atoms): 698 to 1,092 s each on 16 vCPUs (AMD EPYC, Intel Xeon)."]}